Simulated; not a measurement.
{"formula": "Ge3As2Te6", "space_group": "R-3m", "property": "surface energy and band edges", "of": {"face": "(0 0 0 1)", "termination": "Te, with As at 1.53 Å beneath it as cut"}, "method": {"name": "r²SCAN+rVV10 on a slab, with HSE06 for the band edges that are marked so", "program": "dft", "known_error": "In our tests on ten faces, ionisation energies were on average 0.4 eV off in HSE06 and 0.8 in r²SCAN, and up to 1.1 and 1.7 too low (MgO), and seven faces' affinities 0.3 and 0.4 eV off on average, and up to 0.9 and 1.2; the surface energy is untested."}, "notes": ["Layers, chains or molecules can stay where the learned potential left them, with forces under the limit, so the outer atoms' moves are unsure.", "The cut breaks no bond between nearest neighbours.", "The slab is bare and stoichiometric. A learned potential (PET-OMat) chose its cut and starting positions, from which r²SCAN+rVV10 relaxed it, with its middle held. A reconstruction may have been missed.", "The remaining notes are on the crystal's structure and ground state.", "The ground state's two gaps alone don't show whether spin–orbit coupling has inverted the bands.", "With spin–orbit coupling a gap in r²SCAN+rVV10 is usually too narrow, unless the bands are inverted, so it needn't be nearer the real one than the gap without."], "caution": "Some of these results are doubtful; see the notes after them.", "values": {"surface_energy_J_per_m2": 0.17, "cleavage_energy_meV_per_A2": 20.7, "ionisation_energy_eV": 4.46, "electron_affinity_eV": 4.24, "ionisation_energy_hse06_eV": 4.5, "electron_affinity_hse06_eV": 4.09, "gap_at_face_eV": 0.22, "tensile_surface_stress_averaged_over_directions_N_per_m": 0.3, "outer_atoms_move_out_from_slab_middle_A": {"Te": 0.0}}, "structure": {"cell": {"a": 4.131, "c": 60.533}, "sites": [["Ge", "3a", 0, 0, 0], ["Ge", "6c", 0, 0, 0.2755], ["As", "6c", 0, 0, 0.4498], ["Te", "6c", 0, 0, 0.0859], ["Te", "6c", 0, 0, 0.1916], ["Te", "6c", 0, 0, 0.362]], "relaxed_in": "r²SCAN+rVV10", "starting_structure": "a calculated one from the Materials Project", "slab": {"atoms": 22, "thickness_A": 40.4, "surface_cell": {"a": 4.13, "b": 4.13, "gamma": 120.0}}}, "ground_state": {"method": "r²SCAN+rVV10", "program": "dft", "energy_above_hull_meV_per_atom": 33, "magnetic_order": "none"}, "notes_on_the_results": {"notes": ["The values leave out spin–orbit coupling, which takes the crystal's gap from 0.22 to 0.09 eV, and can move both band edges. If it inverts the bands, the real face may have states that cross the gap.", "The remaining notes are on the crystal's structure and ground state.", "In r²SCAN+rVV10, a gap as narrow as this crystal's is often half the real one, or less."]}, "run_times": {"this_property": ["The learned potential PET-OMat, first guess at the structure, which DFT may not use (11 atoms): 6 s on 4 vCPUs (AMD EPYC).", "The learned potential PET-OMat, screening and relaxations of candidate slabs (at most 128 atoms, 15 faces): 3.6 min on 16 vCPUs (Intel Xeon).", "r²SCAN+rVV10 relaxation in a fixed cell, 2 runs (36 k-points, cell with vacuum): 15 s (11 atoms, 4 steps) and 30 s (22 atoms, 3 steps) on 16 vCPUs (AMD EPYC).", "r²SCAN+rVV10 single point, 3 runs (11 atoms): from 10 s (16 k-points, cell with vacuum) to 23 s (98 k-points) on 4 vCPUs (AMD EPYC), summing to 54 s.", "r²SCAN+rVV10 single point (22 atoms, 49 k-points, cell with vacuum): 16 s on 16 vCPUs (AMD EPYC).", "r²SCAN+rVV10 single point with band energies (22 atoms, 49 k-points, bands at 16 k-points, cell with vacuum): 33 s on 16 vCPUs (AMD EPYC).", "r²SCAN+rVV10 single point with band energies, 2 runs (11 atoms, bands at 1 k-point): 22 s (49 k-points) and 27 s (100 k-points) on 4 vCPUs (AMD EPYC).", "HSE06 single point with band energies, 2 runs (11 atoms, 49 k-points): 64 s (bands at 3 k-points) and 2.0 min (bands at 8 k-points) on 16 vCPUs (AMD EPYC).", "HSE06 single point (11 atoms, 16 k-points, cell with vacuum): 28 s on 16 vCPUs (AMD EPYC).", "Together these used 2.4 vCPU-hours."]}}